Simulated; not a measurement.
{"material": "amorphous Ge₀.₉Al₀.₁O₁.₆₇N₀.₁₉ on Si", "family": "amorphous insulators on silicon, germanium and other cubic channels", "design": {"channel": "Si", "host": "Ge", "guest": "Al", "share": 0.1, "nitrogen": 0.1}, "what": "one periodic stack of amorphous Ge₀.₉Al₀.₁O₁.₆₇N₀.₁₉ and Si(001), with two interfaces", "formula": "Al4Ge40N10O87Si88", "method": "A stack is periodic, with two abrupt interfaces on Si(001), and has no native oxide, interlayer, hydrogen or fixed charge. The insulator has just enough extra anions to take the electrons of the faces' cut bonds. The insulator was melted and quenched between the faces by the learned potential PET-MAD, with every mass set to 25 u, under restraints that keep the channel whole, its back bonds free of anions, the anions apart and the film unpolarised. Then r²SCAN relaxed it for up to about eight steps at one k-point, with the channel's inner planes held, and lined up the two sides by the potentials at their atoms. The insulator's edges are medians over 6 cells of the glass alone, which PET-MAD quenched and r²SCAN relaxed. They are from PBE0 with 1/ε∞ of exact exchange, in one snapshot of PET-MAD's zero-point and 300 K vibrations. The channel's edges are HSE06's at r²SCAN's lattice, with the valence edge raised as spin–orbit coupling raises r²SCAN's. The code is our DFT code, but for the channel's lattice and spin–orbit shift and the glass's ε∞, which are VASP's.", "check_against_measurements": {"summary": "This method failed its check, against internal photoemission from one group on 12 channels and photoemission from seven groups on silicon. Between channels, a change in the insulator's conduction edge over the channel's valence edge was 0.68 eV off (root mean square), where 0.5 was allowed and predicting no change gives 0.70. A change of insulator was 0.69 eV off for electrons, against 0.64, and 0.87 for holes, against 0.92. Without silica, both were about twice as far off as predicting no change. Against internal photoemission, the conduction edges of insulators other than silica lay 0.5 eV too low on silicon, on average, and 0.5 eV too high on germanium. Barriers for holes were 0.7 eV too high on average, and Al₂O₃'s and HfO₂'s on silicon 0.9 to 2.3 eV too high. Nine of the alloy channels weren't compared, SiGe among them. The channel's gap, which the barrier for electrons subtracts, is unchecked, as are the density, the permittivity and the bonds.", "properties": {}}, "caveats": ["The potential feels no long-range field, and it sets where the ions near the interface end up, and so the interface's dipole. Melting eight pairs again in r²SCAN moved their mean barriers by up to 0.7 eV, and the standard errors leave that out.", "A stack has a gap if r²SCAN gives it over 0.3 eV at its one k-point. The others are averaged in, and the mean is unsound if they are the majority.", "By our own rule, a cell is partly crystallised if its cations' strongest Bragg peak is over half a perfect crystal's. Glassy ones have 0.15 to 0.4 of it, and some lie between.", "The hybrid's gaps of these glasses can miss those of real films by about 2 eV either way. Silica's is 9.9 eV against a measured 8.9 (Afanas'ev and Stesmans, 2000)."], "this_stack": {"electron_barrier_ev": null, "hole_barrier_ev": null, "r2scan_gap_at_one_k_point_ev": 0.296}, "mean_of_all_stacks": {"electron_barrier_ev": null, "hole_barrier_ev": null, "percent_with_a_gap": 10.0}, "partly_crystallised": false, "strongest_bragg_peak_of_the_cations": 0.206, "mean_atom_of_the_channel_faces": {"bonds_to_insulator_anions": 2.188, "bonds_to_insulator_cations": 0.0, "bonds_along_the_face": 0.0, "share_with_under_four_bonds": 0.0}, "largest_force_left_ev_angstrom": 0.124, "quench_ps": 14.1, "structure_from_learned_potential": {"lattice_angstrom": [[10.88, 0.0, 0.0], [0.0, 10.88, 0.0], [0.0, 0.0, 31.846]], "sites_fractional": [["Si", 0.0065, 0.0078, 0.4313], ["Si", 0.2217, 0.2229, 0.4262], ["Si", 0.9836, 0.511, 0.4204], ["Si", 0.2765, 0.7914, 0.4289], ["Si", 0.4905, 0.01, 0.4328], ["Si", 0.716, 0.2179, 0.4293], ["Si", 0.5201, 0.506, 0.4246], ["Si", 0.7054, 0.7315, 0.4284], ["Si", 0.123, 0.3786, 0.3849], ["Si", 0.3731, 0.1264, 0.3841], ["Si", 0.1248, 0.8822, 0.3851], ["Si", 0.3708, 0.6263, 0.388], ["Si", 0.6301, 0.3686, 0.383], ["Si", 0.8754, 0.1261, 0.3872], ["Si", 0.6122, 0.8812, 0.3855], ["Si", 0.8622, 0.6431, 0.3823], ["Si", 0.9977, 0.2509, 0.3427], ["Si", 0.2504, 0.0012, 0.3414], ["Si", 0.0017, 0.7557, 0.3421], ["Si", 0.2508, 0.5015, 0.3429], ["Si", 0.4984, 0.2499, 0.3415], ["Si", 0.7504, 0.9987, 0.3438], ["Si", 0.4965, 0.7487, 0.3426], ["Si", 0.7512, 0.5006, 0.3413], ["Si", 0.125, 0.125, 0.2989], ["Si", 0.375, 0.375, 0.2989], ["Si", 0.125, 0.625, 0.2989], ["Si", 0.375, 0.875, 0.2989], ["Si", 0.625, 0.125, 0.2989], ["Si", 0.875, 0.375, 0.2989], ["Si", 0.625, 0.625, 0.2989], ["Si", 0.875, 0.875, 0.2989], ["Si", 0.0, 0.0, 0.2562], ["Si", 0.25, 0.25, 0.2562], ["Si", 0.0, 0.5, 0.2562], ["Si", 0.25, 0.75, 0.2562], ["Si", 0.5, 0.0, 0.2562], ["Si", 0.75, 0.25, 0.2562], ["Si", 0.5, 0.5, 0.2562], ["Si", 0.75, 0.75, 0.2562], ["Si", 0.125, 0.375, 0.2135], ["Si", 0.375, 0.125, 0.2135], ["Si", 0.125, 0.875, 0.2135], ["Si", 0.375, 0.625, 0.2135], ["Si", 0.625, 0.375, 0.2135], ["Si", 0.875, 0.125, 0.2135], ["Si", 0.625, 0.875, 0.2135], ["Si", 0.875, 0.625, 0.2135], ["Si", 0.0, 0.25, 0.1708], ["Si", 0.25, 0.0, 0.1708], ["Si", 0.0, 0.75, 0.1708], ["Si", 0.25, 0.5, 0.1708], ["Si", 0.5, 0.25, 0.1708], ["Si", 0.75, 0.0, 0.1708], ["Si", 0.5, 0.75, 0.1708], ["Si", 0.75, 0.5, 0.1708], ["Si", 0.125, 0.125, 0.1281], ["Si", 0.375, 0.375, 0.1281], ["Si", 0.125, 0.625, 0.1281], ["Si", 0.375, 0.875, 0.1281], ["Si", 0.625, 0.125, 0.1281], ["Si", 0.875, 0.375, 0.1281], ["Si", 0.625, 0.625, 0.1281], ["Si", 0.875, 0.875, 0.1281], ["Si", 0.0068, 0.9949, 0.0858], ["Si", 0.2502, 0.248, 0.0845], ["Si", 0.0033, 0.4999, 0.0858], ["Si", 0.2509, 0.7484, 0.0864], ["Si", 0.5023, 0.0001, 0.0824], ["Si", 0.7481, 0.248, 0.0869], ["Si", 0.5014, 0.498, 0.0851], ["Si", 0.7505, 0.7511, 0.0838], ["Si", 0.1307, 0.3785, 0.0423], ["Si", 0.3624, 0.1165, 0.0403], ["Si", 0.1242, 0.8639, 0.0427], ["Si", 0.3764, 0.6253, 0.044], ["Si", 0.626, 0.3712, 0.0434], ["Si", 0.8749, 0.1198, 0.0475], ["Si", 0.6365, 0.88, 0.0374], ["Si", 0.8858, 0.6304, 0.0434], ["Si", 0.9786, 0.2647, 0.0076], ["Si", 0.2622, 0.9578, 0.9936], ["Si", 0.004, 0.7438, 0.9917], ["Si", 0.227, 0.5329, 0.9995], ["Si", 0.5019, 0.2373, 0.0017], ["Si", 0.8036, 0.9775, 0.9958], ["Si", 0.4844, 0.7647, 0.0011], ["Si", 0.7812, 0.4796, 0.0052], ["Ge", 0.5056, 0.4906, 0.7032], ["O", 0.3515, 0.4107, 0.5465], ["O", 0.6169, 0.4319, 0.6676], ["O", 0.3827, 0.8671, 0.988], ["O", 0.0279, 0.5838, 0.4626], ["Ge", 0.9301, 0.1371, 0.9251], ["O", 0.458, 0.7267, 0.776], ["O", 0.2662, 0.032, 0.6268], ["N", 0.6966, 0.7388, 0.897], ["O", 0.386, 0.8881, 0.4358], ["O", 0.5686, 0.3705, 0.8185], ["Ge", 0.8729, 0.3597, 0.4888], ["Ge", 0.6891, 0.6939, 0.602], ["O", 0.6688, 0.7798, 0.7343], ["O", 0.9168, 0.1907, 0.5659], ["O", 0.2639, 0.5255, 0.4734], ["O", 0.7667, 0.9963, 0.6199], ["O", 0.879, 0.3709, 0.9943], ["Ge", 0.5891, 0.8588, 0.8762], ["N", 0.0959, 0.5956, 0.5477], ["Ge", 0.9677, 0.3734, 0.8819], ["O", 0.6889, 0.282, 0.74], ["O", 0.5549, 0.9779, 0.9109], ["O", 0.4006, 0.3711, 0.7083], ["O", 0.1761, 0.5871, 0.8828], ["O", 0.3627, 0.9265, 0.5536], ["O", 0.0861, 0.0381, 0.7236], ["Ge", 0.6412, 0.0993, 0.9306], ["O", 0.8538, 0.4809, 0.5239], ["O", 0.9939, 0.0087, 0.4872], ["Al", 0.0491, 0.1868, 0.599], ["O", 0.1257, 0.1131, 0.4354], ["O", 0.2116, 0.6192, 0.6358], ["O", 0.1169, 0.9701, 0.8143], ["Ge", 0.99, 0.1297, 0.5223], ["N", 0.018, 0.0675, 0.8835], ["O", 0.3584, 0.0919, 0.6985], ["N", 0.1763, 0.9839, 0.9536], ["O", 0.3796, 0.8079, 0.6319], ["O", 0.4519, 0.321, 0.9625], ["O", 0.1164, 0.3426, 0.9057], ["Ge", 0.4067, 0.3471, 0.818], ["O", 0.9916, 0.7971, 0.6832], ["O", 0.7081, 0.6528, 0.8131], ["O", 0.2361, 0.6003, 0.7219], ["Ge", 0.2903, 0.6786, 0.6797], ["Al", 0.4069, 0.2398, 0.6759], ["O", 0.9331, 0.5264, 0.8916], ["Ge", 0.6918, 0.973, 0.5716], ["O", 0.3161, 0.4597, 0.7984], ["O", 0.1404, 0.821, 0.8803], ["O", 0.8784, 0.4156, 0.4373], ["Ge", 0.0862, 0.8812, 0.7173], ["O", 0.4476, 0.8012, 0.8594], ["Ge", 0.2302, 0.452, 0.9045], ["O", 0.5682, 0.4953, 0.902], ["O", 0.2449, 0.8447, 0.6955], ["Ge", 0.6098, 0.6791, 0.7715], ["O", 0.1117, 0.072, 0.5604], ["O", 0.7213, 0.7782, 0.4768], ["Ge", 0.6389, 0.617, 0.9286], ["N", 0.5921, 0.5273, 0.7491], ["Ge", 0.9497, 0.1199, 0.74], ["O", 0.2845, 0.4876, 0.9547], ["Ge", 0.3493, 0.9516, 0.666], ["O", 0.7957, 0.979, 0.5288], ["N", 0.6148, 0.8245, 0.573], ["Ge", 0.9154, 0.6973, 0.7227], ["O", 0.7496, 0.2585, 0.4789], ["O", 0.7051, 0.8946, 0.8381], ["O", 0.3347, 0.1656, 0.5477], ["O", 0.3606, 0.9565, 0.7918], ["O", 0.4593, 0.6465, 0.6858], ["Al", 0.5846, 0.7739, 0.6878], ["O", 0.6017, 0.2284, 0.8993], ["Ge", 0.6756, 0.2901, 0.6847], ["Ge", 0.5077, 0.3524, 0.9122], ["O", 0.9115, 0.0809, 0.7912], ["O", 0.6152, 0.1107, 0.4309], ["O", 0.819, 0.4503, 0.7865], ["Ge", 0.3466, 0.4017, 0.4923], ["O", 0.8333, 0.0637, 0.7057], ["O", 0.0189, 0.7989, 0.7606], ["Ge", 0.4601, 0.7539, 0.584], ["O", 0.0222, 0.1827, 0.9683], ["N", 0.9522, 0.7363, 0.8457], ["Ge", 0.3626, 0.8025, 0.8115], ["N", 0.2203, 0.7204, 0.8047], ["Ge", 0.4467, 0.0592, 0.5354], ["O", 0.578, 0.0863, 0.5652], ["Ge", 0.0888, 0.8123, 0.8214], ["O", 0.4866, 0.4267, 0.4671], ["Ge", 0.8493, 0.8694, 0.491], ["O", 0.5013, 0.917, 0.688], ["O", 0.585, 0.1268, 0.9818], ["O", 0.7909, 0.2524, 0.6498], ["O", 0.9824, 0.7266, 0.9409], ["Ge", 0.9241, 0.6169, 0.543], ["O", 0.9024, 0.8679, 0.9937], ["O", 0.8943, 0.893, 0.4378], ["Ge", 0.1934, 0.6806, 0.585], ["O", 0.0041, 0.1118, 0.6435], ["Al", 0.212, 0.568, 0.7762], ["O", 0.1672, 0.1847, 0.8076], ["O", 0.9375, 0.7604, 0.518], ["O", 0.1535, 0.3039, 0.5945], ["O", 0.2873, 0.0424, 0.8733], ["Ge", 0.5231, 0.0555, 0.7281], ["N", 0.9696, 0.2972, 0.832], ["O", 0.0629, 0.5057, 0.7768], ["O", 0.394, 0.2861, 0.6252], ["O", 0.3686, 0.3723, 0.8795], ["O", 0.21, 0.7641, 0.4749], ["Ge", 0.154, 0.624, 0.4938], ["O", 0.6179, 0.6123, 0.4372], ["N", 0.7952, 0.0506, 0.946], ["Ge", 0.307, 0.2927, 0.5812], ["O", 0.5453, 0.616, 0.5966], ["O", 0.7006, 0.7331, 0.6542], ["O", 0.474, 0.0412, 0.4836], ["Ge", 0.7882, 0.7526, 0.8473], ["Ge", 0.848, 0.0998, 0.6516], ["O", 0.7395, 0.5419, 0.9617], ["O", 0.975, 0.2794, 0.7387], ["O", 0.1351, 0.8318, 0.5878], ["Ge", 0.0241, 0.13, 0.829], ["Ge", 0.9665, 0.381, 0.7832], ["O", 0.007, 0.2689, 0.4938], ["O", 0.281, 0.27, 0.4706], ["Ge", 0.6703, 0.4044, 0.7762], ["O", 0.527, 0.6867, 0.9604], ["O", 0.4041, 0.1901, 0.8107], ["Ge", 0.158, 0.9764, 0.8992], ["O", 0.865, 0.2781, 0.91], ["O", 0.1228, 0.6354, 0.9928], ["O", 0.8353, 0.6394, 0.5883], ["Ge", 0.2822, 0.0757, 0.8191], ["Ge", 0.2212, 0.9632, 0.5791], ["O", 0.3345, 0.6853, 0.5576], ["Ge", 0.0308, 0.666, 0.8926], ["O", 0.5601, 0.175, 0.6805]]}, "structure_after_r2scan": {"lattice_angstrom": [[10.88, 0.0, 0.0], [0.0, 10.88, 0.0], [0.0, 0.0, 31.846]], "sites_fractional": [["Si", 0.0069, 0.0075, 0.4315], ["Si", 0.2229, 0.2215, 0.4258], ["Si", 0.9852, 0.5081, 0.4202], ["Si", 0.2779, 0.7898, 0.4285], ["Si", 0.4931, 0.0077, 0.4319], ["Si", 0.7171, 0.2177, 0.4287], ["Si", 0.5214, 0.5061, 0.4247], ["Si", 0.7092, 0.7301, 0.4282], ["Si", 0.1253, 0.378, 0.3846], ["Si", 0.3734, 0.1259, 0.3833], ["Si", 0.1252, 0.8804, 0.385], ["Si", 0.372, 0.6257, 0.3877], ["Si", 0.6299, 0.369, 0.3827], ["Si", 0.876, 0.1262, 0.3867], ["Si", 0.6167, 0.8786, 0.3847], ["Si", 0.864, 0.6412, 0.3822], ["Si", 0.9984, 0.251, 0.3429], ["Si", 0.2502, 0.0, 0.3415], ["Si", 0.0019, 0.7552, 0.342], ["Si", 0.2518, 0.5016, 0.3428], ["Si", 0.499, 0.2497, 0.3415], ["Si", 0.7512, 0.9995, 0.3436], ["Si", 0.4969, 0.7485, 0.3428], ["Si", 0.7513, 0.5007, 0.3415], ["Si", 0.125, 0.125, 0.2989], ["Si", 0.375, 0.375, 0.2989], ["Si", 0.125, 0.625, 0.2989], ["Si", 0.375, 0.875, 0.2989], ["Si", 0.625, 0.125, 0.2989], ["Si", 0.875, 0.375, 0.2989], ["Si", 0.625, 0.625, 0.2989], ["Si", 0.875, 0.875, 0.2989], ["Si", 0.0, 0.0, 0.2562], ["Si", 0.25, 0.25, 0.2562], ["Si", 0.0, 0.5, 0.2562], ["Si", 0.25, 0.75, 0.2562], ["Si", 0.5, 0.0, 0.2562], ["Si", 0.75, 0.25, 0.2562], ["Si", 0.5, 0.5, 0.2562], ["Si", 0.75, 0.75, 0.2562], ["Si", 0.125, 0.375, 0.2135], ["Si", 0.375, 0.125, 0.2135], ["Si", 0.125, 0.875, 0.2135], ["Si", 0.375, 0.625, 0.2135], ["Si", 0.625, 0.375, 0.2135], ["Si", 0.875, 0.125, 0.2135], ["Si", 0.625, 0.875, 0.2135], ["Si", 0.875, 0.625, 0.2135], ["Si", 0.0, 0.25, 0.1708], ["Si", 0.25, 0.0, 0.1708], ["Si", 0.0, 0.75, 0.1708], ["Si", 0.25, 0.5, 0.1708], ["Si", 0.5, 0.25, 0.1708], ["Si", 0.75, 0.0, 0.1708], ["Si", 0.5, 0.75, 0.1708], ["Si", 0.75, 0.5, 0.1708], ["Si", 0.125, 0.125, 0.1281], ["Si", 0.375, 0.375, 0.1281], ["Si", 0.125, 0.625, 0.1281], ["Si", 0.375, 0.875, 0.1281], ["Si", 0.625, 0.125, 0.1281], ["Si", 0.875, 0.375, 0.1281], ["Si", 0.625, 0.625, 0.1281], ["Si", 0.875, 0.875, 0.1281], ["Si", 0.0058, 0.9957, 0.0861], ["Si", 0.2493, 0.2482, 0.0846], ["Si", 0.0044, 0.4998, 0.086], ["Si", 0.2527, 0.7467, 0.0862], ["Si", 0.5026, 0.999, 0.0823], ["Si", 0.7489, 0.2468, 0.0868], ["Si", 0.502, 0.497, 0.0851], ["Si", 0.7504, 0.752, 0.0837], ["Si", 0.1303, 0.3784, 0.0422], ["Si", 0.3607, 0.115, 0.0408], ["Si", 0.1236, 0.8638, 0.0438], ["Si", 0.3777, 0.6235, 0.0435], ["Si", 0.626, 0.3693, 0.0434], ["Si", 0.8762, 0.1199, 0.0471], ["Si", 0.6365, 0.8799, 0.0369], ["Si", 0.8851, 0.6295, 0.0443], ["Si", 0.9788, 0.266, 0.0074], ["Si", 0.2619, 0.9575, 0.9935], ["Si", 0.0022, 0.7408, 0.9914], ["Si", 0.2263, 0.5325, 1.0], ["Si", 0.502, 0.2346, 0.0023], ["Si", 0.8046, 0.9768, 0.9963], ["Si", 0.4843, 0.7646, 0.001], ["Si", 0.7806, 0.4789, 0.0057], ["Ge", 0.5103, 0.4863, 0.7036], ["O", 0.3549, 0.407, 0.546], ["O", 0.6267, 0.4293, 0.6694], ["O", 0.3808, 0.8663, 0.9887], ["O", 0.0291, 0.5832, 0.4619], ["Ge", 0.9308, 0.1365, 0.9254], ["O", 0.4662, 0.7414, 0.7723], ["O", 0.2731, 0.0245, 0.6255], ["N", 0.6983, 0.7379, 0.8965], ["O", 0.385, 0.8898, 0.4346], ["O", 0.5759, 0.3668, 0.8198], ["Ge", 0.8749, 0.3556, 0.4882], ["Ge", 0.6942, 0.6865, 0.6012], ["O", 0.6815, 0.7686, 0.7333], ["O", 0.9239, 0.1884, 0.5656], ["O", 0.2624, 0.5176, 0.4722], ["O", 0.7671, 0.9933, 0.6202], ["O", 0.8788, 0.3714, 0.9937], ["Ge", 0.5927, 0.8581, 0.8753], ["N", 0.0996, 0.5918, 0.5467], ["Ge", 0.9683, 0.3706, 0.8807], ["O", 0.692, 0.2786, 0.7414], ["O", 0.5574, 0.9781, 0.9093], ["O", 0.4051, 0.3668, 0.706], ["O", 0.1788, 0.5861, 0.8826], ["O", 0.3631, 0.9212, 0.551], ["O", 0.0906, 0.0324, 0.7229], ["Ge", 0.6418, 0.0983, 0.931], ["O", 0.8559, 0.4782, 0.5228], ["O", 0.9965, 0.0072, 0.4871], ["Al", 0.0552, 0.1809, 0.5992], ["O", 0.1258, 0.1124, 0.4348], ["O", 0.217, 0.6129, 0.6354], ["O", 0.1172, 0.9679, 0.8147], ["Ge", 0.9978, 0.1287, 0.5222], ["N", 0.0187, 0.0665, 0.8837], ["O", 0.3658, 0.0859, 0.697], ["N", 0.1774, 0.9852, 0.9534], ["O", 0.3837, 0.8004, 0.631], ["O", 0.4545, 0.323, 0.9637], ["O", 0.1196, 0.3383, 0.9023], ["Ge", 0.4133, 0.3489, 0.8194], ["O", 0.998, 0.788, 0.683], ["O", 0.7084, 0.648, 0.8137], ["O", 0.2433, 0.5984, 0.7217], ["Ge", 0.2966, 0.6748, 0.6789], ["Al", 0.4144, 0.2339, 0.6746], ["O", 0.9357, 0.5239, 0.8913], ["Ge", 0.6932, 0.9676, 0.5719], ["O", 0.3274, 0.4638, 0.7985], ["O", 0.1418, 0.8193, 0.8804], ["O", 0.8813, 0.4111, 0.4368], ["Ge", 0.0911, 0.8753, 0.7166], ["O", 0.4521, 0.7997, 0.8576], ["Ge", 0.2311, 0.4498, 0.9042], ["O", 0.5704, 0.4957, 0.9026], ["O", 0.2507, 0.8403, 0.6944], ["Ge", 0.6128, 0.6769, 0.7716], ["O", 0.1177, 0.0675, 0.5598], ["O", 0.723, 0.7766, 0.4767], ["Ge", 0.6397, 0.6187, 0.9291], ["N", 0.589, 0.5234, 0.7512], ["Ge", 0.9546, 0.1136, 0.7401], ["O", 0.2809, 0.4846, 0.9549], ["Ge", 0.3565, 0.9451, 0.6648], ["O", 0.799, 0.9743, 0.5297], ["N", 0.6178, 0.8183, 0.5732], ["Ge", 0.9204, 0.6917, 0.7234], ["O", 0.7513, 0.2545, 0.4783], ["O", 0.709, 0.8907, 0.8369], ["O", 0.3404, 0.1626, 0.5454], ["O", 0.3607, 0.9594, 0.7916], ["O", 0.4656, 0.6415, 0.6851], ["Al", 0.5932, 0.7679, 0.6877], ["O", 0.604, 0.2285, 0.9], ["Ge", 0.6829, 0.2864, 0.6863], ["Ge", 0.5108, 0.3527, 0.9134], ["O", 0.9127, 0.0749, 0.7909], ["O", 0.6143, 0.1121, 0.4282], ["O", 0.8258, 0.4521, 0.7831], ["Ge", 0.3498, 0.3979, 0.4918], ["O", 0.8387, 0.0558, 0.7057], ["O", 0.023, 0.7949, 0.7602], ["Ge", 0.4653, 0.7446, 0.5838], ["O", 0.0241, 0.1859, 0.9677], ["N", 0.9556, 0.7318, 0.8451], ["Ge", 0.3667, 0.8041, 0.81], ["N", 0.2249, 0.7206, 0.8036], ["Ge", 0.4497, 0.0529, 0.5343], ["O", 0.5786, 0.0793, 0.5654], ["Ge", 0.0923, 0.8102, 0.8217], ["O", 0.4902, 0.4278, 0.4674], ["Ge", 0.8516, 0.8668, 0.4913], ["O", 0.5091, 0.911, 0.6867], ["O", 0.5804, 0.1219, 0.9816], ["O", 0.7986, 0.2476, 0.6515], ["O", 0.9819, 0.7243, 0.9405], ["Ge", 0.9288, 0.6127, 0.5421], ["O", 0.9043, 0.8665, 0.9937], ["O", 0.8949, 0.8934, 0.4381], ["Ge", 0.1976, 0.6736, 0.5846], ["O", 0.0077, 0.1025, 0.6425], ["Al", 0.2183, 0.5663, 0.7761], ["O", 0.1657, 0.1826, 0.8071], ["O", 0.9411, 0.7567, 0.5173], ["O", 0.1621, 0.2955, 0.595], ["O", 0.2876, 0.0425, 0.8734], ["Ge", 0.5271, 0.0499, 0.7277], ["N", 0.9652, 0.2929, 0.8309], ["O", 0.0715, 0.4988, 0.7762], ["O", 0.4057, 0.2767, 0.6234], ["O", 0.3724, 0.3727, 0.88], ["O", 0.2149, 0.7601, 0.4746], ["Ge", 0.157, 0.6198, 0.4929], ["O", 0.6193, 0.6127, 0.4363], ["N", 0.7959, 0.0514, 0.9468], ["Ge", 0.3147, 0.2866, 0.5804], ["O", 0.5516, 0.6072, 0.5952], ["O", 0.7057, 0.7251, 0.6532], ["O", 0.4886, 0.0316, 0.4833], ["Ge", 0.7912, 0.7486, 0.8472], ["Ge", 0.8521, 0.0937, 0.6518], ["O", 0.7405, 0.5458, 0.9628], ["O", 0.9796, 0.2732, 0.7378], ["O", 0.1393, 0.825, 0.5874], ["Ge", 0.0236, 0.1261, 0.8292], ["Ge", 0.9713, 0.3764, 0.782], ["O", 0.0106, 0.2668, 0.4928], ["O", 0.2866, 0.2652, 0.4698], ["Ge", 0.6755, 0.4029, 0.7772], ["O", 0.5253, 0.6915, 0.9589], ["O", 0.4042, 0.1927, 0.8113], ["Ge", 0.1587, 0.9751, 0.899], ["O", 0.866, 0.2771, 0.9095], ["O", 0.1235, 0.6377, 0.9932], ["O", 0.8405, 0.6342, 0.5874], ["Ge", 0.2836, 0.078, 0.8195], ["Ge", 0.225, 0.956, 0.5782], ["O", 0.3391, 0.6786, 0.5572], ["Ge", 0.0331, 0.6634, 0.8924], ["O", 0.5678, 0.1711, 0.681]]}, "definitions": "The barrier for holes is the channel's valence edge less the insulator's, and that for electrons is the insulator's conduction edge less the channel's. By our own rule, the glass's valence edge passes over one filled level for every 20 anions, which in oxides usually puts it 0.2 to 0.7 eV under the highest, and with nitrogen can put it further. Its conduction edge passes over up to as many empty levels that are spread over fewer than ten atoms.", "notes_on_the_results": {"why_null": "Most of this design's stacks have no gap, so charge can cross their interfaces and pin the line-up. The mean barriers are left null, as are those of each stack with no gap."}, "run_times": ["r²SCAN and HSE06 on the channel's crystal in our DFT code (8 atoms): 26 s on 16 vCPUs (Intel Xeon).", "melt, quench and vibrations of the glass with PET-MAD, 6 runs (117 atoms): 1,802 to 2,969 s each on 4 vCPUs (AMD EPYC, Intel Xeon).", "r²SCAN relaxation of the glass in our DFT code, 6 runs (117 atoms): 127 to 879 s each on 16 vCPUs (AMD EPYC, Intel Xeon).", "levels of the glass in our DFT code, once with HSE06 and twice with dielectric-dependent PBE0, 6 runs (117 atoms): 381 to 1,161 s each on 16 vCPUs (AMD EPYC, Intel Xeon).", "melt and quench of the insulator on the channel with PET-MAD, 10 runs (229 atoms): 546 to 2,068 s each on 16 vCPUs (AMD EPYC, Intel Xeon).", "r²SCAN relaxation of the stack in our DFT code, 10 runs (229 atoms): 94 to 533 s each on 16 vCPUs (AMD EPYC, Intel Xeon)."]}